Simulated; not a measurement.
{"formula": "Ni2TiIn", "space_group": "Fm-3m", "property": "relaxed structure and ground state", "method": {"name": "B3LYP", "program": "dft", "in_general": "The crystal is relaxed with density functional theory in a plane-wave PAW code, using B3LYP, a hybrid functional that was fitted to molecules, with a fifth of exact exchange, with spin. DFT starts from a learned potential's guess (PET-MAD or PET-OMat) where that lies near the starting structure, and from the starting structure too where the guess goes far. A few collinear magnetic orders are tried wherever a moment survives, and the relaxation keeps the starting symmetry unless such an order lowers it. All this is at 0 K, for perfectly ordered crystals, without zero-point energy, spin–orbit coupling, a Hubbard U or long-range dispersion forces. Here r²SCAN relaxes each crystal first and searches its magnetic orders. B3LYP then relaxes it again on a coarser k-mesh, and its energy is corrected to the usual mesh by the change that r²SCAN shows between the two. In HSE06, where we tested it, that leaves an error of about 2 meV per atom in an insulator, and up to 20 in a metal. Where both functionals give a crystal no moments and a gap of over 0.15 eV, and r²SCAN shows that the coarser mesh displaces its structure, that is corrected in the same way.", "caveats": ["Elemental Ni's magnetic order and energy are in doubt, since its d orbitals have several states. In our tests in HSE06, a ferromagnet of lower symmetry lay 0.05 eV per atom below the cubic one that was compared.", "In a magnetic alloy or element, B3LYP has several states of the d orbitals, and one of lower symmetry may lie below this one. In our tests in HSE06 one did in four of eight such metals, by 0.04 to 0.21 eV per atom."]}, "notes": ["In a magnetic alloy or element, B3LYP has several states of the d orbitals, and one of lower symmetry may lie below this one. In our tests in HSE06 one did in four of eight such metals, by 0.04 to 0.21 eV per atom.", "B3LYP began from r²SCAN's result, and ran on a coarser k-mesh. Its energy is corrected to the usual mesh by the change that r²SCAN shows between the two, which in a metal leaves it uncertain by 5 to 20 meV per atom.", "Elemental Ni's magnetic order and energy are in doubt, since its d orbitals have several states. In our tests in HSE06, a ferromagnet of lower symmetry lay 0.05 eV per atom below the cubic one that was compared."], "structure": {"cell": {"a": 6.141}, "sites": [["Ni", "8c", 0.25, 0.25, 0.25], ["Ti", "4a", 0, 0, 0], ["In", "4b", 0.5, 0.5, 0.5]], "relaxed_in": "B3LYP", "starting_structure": "a calculated one from the Materials Project", "before_relaxation": {"space_group": "Fm-3m", "cell": {"a": 6.126}, "sites": [["Ni", "8c", 0.25, 0.25, 0.25], ["Ti", "4a", 0, 0, 0], ["In", "4b", 0.5, 0.5, 0.5]]}}, "values": {"volume_Å3_per_atom": 14.48, "density_g_per_cm3": 8.03, "band_gap_eV": 0.0, "magnetic_order": "ferromagnetic", "net_spin_moment_μB_per_formula_unit": 0.68, "largest_atomic_spin_moment_μB": 0.31}, "notes_on_the_results": {"notes": ["Relaxed Ni₂TiIn: space group Fm-3m, 4 atoms in the primitive cell, 14.48 Å³ per atom, 8.03 g/cm³", "Neighbours: Ni has 4 Ti at 2.66 Å, 4 In at 2.66 Å and 6 Ni at 3.07 Å. Ti has 8 Ni at 2.66 Å and 6 In at 3.07 Å. In has 8 Ni at 2.66 Å and 6 Ti at 3.07 Å.", "Formation energy: −0.353 eV per atom, from ferromagnetic fcc Ni (space group Fm-3m), hcp Ti (space group P6_3/mmc) and tetragonal In (space group I4/mmm).", "Magnetism: ferromagnetic, with a net moment of 0.68 μB per formula unit (μ₀M = 0.138 T). The moments within atomic spheres, whose radii are about 0.4 of each atom's shortest bond and so grow with it, are Ni 0.14, Ti 0.31 μB. r²SCAN gives smaller moments or none. These came from a start with parallel high spins in B3LYP. Opposed spins of that size weren't tried, so they may lie lower.", "r²SCAN had relaxed the crystal to 13.95 Å³ per atom.", "Band gap (B3LYP): none, so it is a metal."]}, "run_times": {"this_calculation": ["r²SCAN single point, 20 runs: from 3 s (4 atoms, 8×8×8 k-mesh, light settings) to 17 s (8 atoms, 256 k-points, spin-polarised, light settings) on 4 vCPUs, summing to 2.4 min.", "r²SCAN single point (8 atoms, 256 k-points, spin-polarised, light settings): 3 s on 16 vCPUs (AMD EPYC).", "r²SCAN relaxation (4 atoms, 9×9×9 k-mesh, 5 steps): 9 s on 4 vCPUs (Intel Xeon Platinum 8259CL).", "r²SCAN relaxation (4 atoms, 16×16×16 k-mesh, 2 steps): 7 s on 16 vCPUs (Intel Xeon).", "B3LYP single point, 3 runs (4 atoms, 7×7×7 k-mesh): from 32 s to 2.8 min (spin-polarised) on 16 vCPUs, summing to 4.1 min.", "B3LYP relaxation, 2 runs (4 atoms, 7×7×7 k-mesh, 4 steps): 1.7 min and 5.9 min (spin-polarised) on 16 vCPUs.", "Together these used 3.3 vCPU-hours."]}}